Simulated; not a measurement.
{"title": "Diffusion of In through NbSi₂, by Si vacancies", "series": ["Guests in NbSi₂, on the Si site", "In in silicides, on a non-metal's site"], "method": "Plane-wave PAW DFT in our DFT code, in a neutral periodic cell of the ideal crystal, of fixed size, at 0 K, with no zero-point energy or spin–orbit coupling. The learned potential PET-OMat-S 1.0 proposed starting structures, and gives none of the values. r²SCAN relaxed them with quicker settings: a 2×2×2 k-mesh, a smearing of 0.2 eV, coarser grids, larger cores for a host's late metals, and plane waves that fade out around 390 eV. r²SCAN's energies are single points at those structures, on a 5×5×5 mesh (interpolated from a coarser one) with that cutoff at 390 eV and a search for lower electronic and magnetic states, and are extrapolated from a smearing of 0.1 eV to none. PBEsol, RPBE and optB86b-vdW gave single points on the coarse mesh, with spin only where r²SCAN has moments and with those structures stretched to each one's own lattice, and take r²SCAN's correction for the mesh. As a second code, VASP repeated r²SCAN's single points on the coarse mesh, at 600 eV and with its own PAW datasets, and takes the same correction. It's left out where its run seems to have lost the guest's moment, or didn't converge.", "search": "The potential found 27 forms and tried 68 paths between them. r²SCAN then made 19 relaxations, screened the saddles that could matter by single points, and made 13 climbing-image elastic bands, from bent starts. No saddle's vibrations were calculated. The search allows one vacancy, within 5.5 Å of the guest, and at most one host atom on a wrong site, so it leaves out clusters of vacancies. This is diffusion through the perfect lattice, while in a real film grain boundaries are often much faster.", "definitions": "The migration barrier is the highest saddle of the lowest path found on which the guest can travel without end, over the defect's lowest form. The pair has to travel as a whole, so the vacancy must also get round the guest, or leave it and come back. A binding energy is positive where the two attract. The activation energies are the highest saddle over the lone guest on its site, with and without the cost of making the vacancy, and hold at low temperature while few guests are paired. But where a vacancy costs less than the binding energy, most guests on these sites are paired in equilibrium, so the one with equilibrium vacancies counts from the pair, and equals the migration barrier. Clusters aren't allowed for. A guest that prefers another sort of site has to pay that difference too. A removed host atom goes to a reservoir at either of two limits. Each is where the host meets that pure element (body-centred cubic Nb; diamond-cubic Si) or, if that comes first, where the other element's vacancies cost nothing. Each method has its own limits, which are named as in r²SCAN. These are outer bounds, which ignore antisites, the host's other compounds and any that the guest would form. A relaxation volume is by how much the defect would swell the crystal at a fixed shape (which the bulk modulus also assumes), and directions are on the conventional cell's three axes.", "known_errors": "Against measurements, the main method's activation energies with equilibrium vacancies, taken at a pure element's chemical potential or midway between the two and not at these records' narrower limits, were 51% off on average (2.25 eV, and at worst 101% too high, for Mo in MoSi₂) for 10 cases in TiC, ZrC, NbC, NiAl, MoSi₂, TiSi₂, CoSi₂ and TiN, and 9 were too high. That misses our mark for the values. The other functionals erred alike. The cell's size and the search's limits explain a part. The rest, which wasn't tested, is probably that real samples are off stoichiometry, and diffuse by clusters of defects or along boundaries. So diffusion in a real film may be many decades faster. The barrier wasn't checked apart from the other terms. In tests, a final mesh 1.6 times as dense moved 9 barriers by 0.01 eV on average (0.4% of their size, and 0.03 eV at most), and 21 vacancies' formation energies by 0.03 eV on average (1.4% of their size, and 0.13 eV at most). Cells of twice the size moved 14 barriers by 0.09 eV on average (3.0% of their size, and 0.39 eV at most), and 12 vacancies' formation energies by 0.07 eV on average (2.3% of their size, and 0.29 eV at most). VASP in our DFT code's place moved 7 barriers by 0.01 eV on average (0.3% of their size, and 0.02 eV at most), and 4 vacancies' formation energies by 0.01 eV on average (0.3% of their size, and 0.02 eV at most). The search can miss a lower path or form. Of 53 routes that a test searched again, twice as hard and with other potentials, 4 ended with a saddle or a resting form over 0.1 eV lower, and 2 with one that much higher, by up to 23% of the barrier. Binding energies are less sure in proportion. The denser mesh moved 7 of them by 0.03 eV on average (9% of their size, and 0.06 eV at most), and the larger cells moved 10 by 0.04 eV (10%, and 0.14 eV at most).", "host": {"name": "NbSi₂", "structure": "CrSi₂ type", "space_group": "P6_222 (180)", "r²SCAN lattice constants, Å": [4.795, 4.795, 6.582], "r²SCAN bulk modulus, GPa": 185, "supercell": "162 sites, at least 13.16 Å from their images", "formation energy, eV per atom": {"r²SCAN": -0.54, "PBEsol": -0.66, "RPBE": -0.53, "optB86b-vdW": -0.53, "r²SCAN in VASP": -0.53}, "r²SCAN mean Bader charges, e": {"Nb": 0.9, "Si": -0.45}, "r²SCAN chemical potentials, in eV from the pure elements'": {"Nb-rich": {"Nb": 0.0, "Si": -0.8}, "Si-rich": {"Nb": -1.61, "Si": 0.0}}}, "values": {"migration barrier, eV": {"r²SCAN": 0.95, "PBEsol": 0.97, "RPBE": 0.91, "optB86b-vdW": 0.9, "r²SCAN in VASP": 0.94}, "vacancy's formation energy, eV": {"against pure Si": {"r²SCAN": 2.43, "PBEsol": 2.77, "RPBE": 2.29, "optB86b-vdW": 2.43, "r²SCAN in VASP": 2.42}, "Nb-rich": {"r²SCAN": 1.63, "PBEsol": 1.78, "RPBE": 1.5, "optB86b-vdW": 1.63, "r²SCAN in VASP": 1.62}, "Si-rich": {"r²SCAN": 2.43, "PBEsol": 2.77, "RPBE": 2.29, "optB86b-vdW": 2.43, "r²SCAN in VASP": 2.42}}, "activation energy with equilibrium vacancies, eV": {"Nb-rich": {"r²SCAN": 2.31, "PBEsol": 2.48, "RPBE": 2.13, "optB86b-vdW": 2.28, "r²SCAN in VASP": 2.3}, "Si-rich": {"r²SCAN": 3.11, "PBEsol": 3.46, "RPBE": 2.92, "optB86b-vdW": 3.08, "r²SCAN in VASP": 3.1}}, "binding energy of the lowest pair, eV": {"r²SCAN": 0.27, "PBEsol": 0.27, "RPBE": 0.28, "optB86b-vdW": 0.25, "r²SCAN in VASP": 0.27}, "activation energy at a fixed concentration of vacancies, eV": {"r²SCAN": 0.68, "PBEsol": 0.7, "RPBE": 0.63, "optB86b-vdW": 0.64, "r²SCAN in VASP": 0.68}, "r²SCAN binding energy of a pair 4.79 Å apart, partly with the quicker settings, eV": -0.01, "the path's highest hop that moves the guest": {"in which": "the guest moves 2.14 Å", "its top over the lowest pair, eV": {"r²SCAN": 0.57, "PBEsol": 0.56, "RPBE": 0.48, "optB86b-vdW": 0.51, "r²SCAN in VASP": 0.57}}, "directions": "That barrier is for travel along [0 0 1] or any equivalent. A vacancy that goes further than 5.5 Å from the guest wasn't tried, and might open more directions at that barrier.", "migration barrier in all three dimensions (an upper bound), eV": {"r²SCAN": 1.0, "PBEsol": 1.03, "RPBE": 1.0, "optB86b-vdW": 0.98, "r²SCAN in VASP": 1.0}, "agreement": "r²SCAN, PBEsol, RPBE and optB86b-vdW put the migration barrier from 0.90 to 0.97 eV, a spread of 7% of r²SCAN's value."}, "rates": {"about": "Each is log₁₀ of a rate in s⁻¹, as ν exp(−E/kT) with that functional's energy. ν is 5.1 THz, the frequency in a sine-shaped well of the limiting hop's r²SCAN height, length and mass. That leaves out the entropy and the number of equivalent hops, which can add two or more decades, and an error of 0.1 eV is 0.75 decades at 400 °C.", "one pair's passages over the highest saddle": {"100 °C": {"r²SCAN": -0.1, "PBEsol": -0.3, "RPBE": 0.5, "optB86b-vdW": 0.6}, "400 °C": {"r²SCAN": 5.6, "PBEsol": 5.5, "RPBE": 5.9, "optB86b-vdW": 6.0}, "800 °C": {"r²SCAN": 8.3, "PBEsol": 8.2, "RPBE": 8.4, "optB86b-vdW": 8.5}}}, "the lowest form, in r²SCAN": {"form": "The guest is on a site of Si, 0.22 Å from its centre. Empty site: Si (2.4 Å from the guest).", "guest's nearest atoms' distances, Å": {"Nb": [2.69, 2.79, 2.81, 2.91, 2.92], "Si": [2.71, 2.74, 2.79, 2.93, 3.05, 3.07, 3.26, 3.46]}, "guest's Bader charge, e": 0.04, "guest's Bader volume, Å³": 17.7, "guest's moment, μB": 0.0, "relaxation volume, Å³": 7.7, "atoms around the guest (x y z from it, Å)": "Nb 1.42 -0.84 2.12; Si -2.30 -1.42 -0.16; Si 0.14 2.73 -0.20; Nb -2.42 1.36 -0.26; Si 0.05 -1.43 -2.40; Nb 0.09 1.35 -2.46; Nb 0.10 -2.90 -0.19; Nb 2.58 1.36 -0.19; Si 2.57 -1.41 -0.17; Si -1.08 -2.03 1.99; Si 1.22 1.99 1.99; Si -2.22 -0.11 -2.38; Si 2.52 -0.09 -2.36"}, "the highest saddle, in r²SCAN": {"on a hop in which": "an atom of Si moves 2.48 Å", "that atom's nearest atoms' distances, Å": {"Nb": [2.49, 2.5, 3.05, 3.2], "Si": [2.49, 2.53, 3.04], "In": [2.89]}, "guest's nearest atoms' distances, Å": {"Si": [2.64, 2.64, 2.87, 2.89, 2.89, 3.13, 3.33, 3.36], "Nb": [2.73, 2.75, 2.81, 2.84, 2.96]}, "guest's Bader charge, e": 0.02, "guest's Bader volume, Å³": 16.8, "guest's moment, μB": 0.0, "relaxation volume, Å³": 9.8, "atoms around the guest (x y z from it, Å)": "Si -1.14 0.70 2.28; Si 0.04 -1.42 -2.23; Nb 0.14 1.51 -2.28; Nb 1.36 -0.68 2.30; Nb -2.35 1.54 0.11; Nb 0.14 -2.83 0.02; Si 0.18 2.86 0.01; Si -2.63 -0.70 -0.97; Si 2.58 -1.31 0.04; Nb 2.58 1.46 0.03; Si -1.10 -1.97 2.17; Si 2.54 0.02 -2.15; Si 1.31 2.17 2.21"}, "path": {"about": "Energies here are r²SCAN's with the quicker settings, over form A, which is the lowest with the final ones. These hops can be repeated without end, and each round advances the guest by 2.19 Å along [0 0 1] on average.", "forms": {"A": {"energy, eV": 0.0, "form": "The guest is on a site of Si, 0.22 Å from its centre. Empty site: Si (2.4 Å from the guest)."}, "B": {"energy, eV": 0.32, "form": "The guest is on a site of Si, 0.05 Å from its centre. Empty site: Si (3.1 Å from the guest)."}, "C": {"energy, eV": 0.0, "form": "The guest is on a site of Si, 0.11 Å from its centre. Empty site: Si (2.5 Å from the guest)."}}, "hops": [{"from": "A", "to": "B", "in which": "an atom of Si moves 2.64 Å", "top, eV": 0.82}, {"from": "B", "to": "C", "in which": "an atom of Si moves 2.48 Å", "top, eV": 0.94}, {"from": "C", "to": "B", "in which": "an atom of Si moves 2.48 Å", "top, eV": 0.94}, {"from": "B", "to": "A", "in which": "an atom of Si moves 2.64 Å", "top, eV": 0.82}, {"from": "A", "to": "A", "in which": "the guest moves 2.14 Å", "top, eV": 0.56}]}, "run_times": ["r²SCAN relaxation of the perfect supercell, in our DFT code (162 atoms): 75 s on 16 vCPUs (AMD EPYC).", "r²SCAN single points at the full cutoff, on the fine mesh with a search for lower electronic states, and on the coarse mesh, in our DFT code, 10 runs (161 to 162 atoms): 31 to 45 s each on one H100.", "single points in PBEsol, RPBE, optB86b-vdW, in our DFT code, 4 runs (161 to 162 atoms): 11 to 49 s each on one H100.", "relaxations of a reference crystal or molecule in each functional, in our DFT code, 8 runs (1 to 9 atoms): 5 to 38 s each on 8 vCPUs (AMD EPYC).", "a search for forms and paths with the learned potential PET-OMat-S 1.0, which only proposes structures (161 atoms): 508 s on 8 vCPUs (AMD EPYC).", "a stretch of the search for the lowest path, which is many r²SCAN relaxations and elastic bands, in our DFT code (161 atoms): 299 s on one H100.", "a search for single sites' forms with the learned potential PET-OMat-S 1.0, which only proposes structures, 2 runs (161 to 162 atoms): 87 to 357 s each on 4 vCPUs (AMD EPYC).", "r²SCAN relaxations of one site, in our DFT code, 2 runs (161 to 162 atoms): 137 to 742 s each on 8 vCPUs (AMD EPYC, Intel Xeon 6975P-C)."]}